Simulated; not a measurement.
{"formula": "Sr4CaAu2O8", "space_group": "I4/mmm", "property": "effective masses", "method": {"name": "r²SCAN without spin–orbit coupling or phonons, as the bare bands' conductivity masses, averaged over each edge's carriers at 300 K", "program": "The DFT code and BoltzTraP2 26.3.1", "known_error": "We have no test on the edges of a gap that may lie between d levels, whose masses depend strongly on the functional."}, "notes": ["A carrier's mass is the harmonic mean over directions.", "The distance to the next band is the least at one k-point, among the states within 0.1 eV of the edge.", "Coordinates of k are in the reciprocal axes of the conventional cell.", "The remaining notes are on the crystal's structure and ground state.", "In our tests on compounds of Rh, Ir, Pd, Pt or Au with oxygen or a halogen, the gap in r²SCAN was typically 30 to 50% narrower than HSE06's, which may itself be too wide."], "caution": "Some of these results are doubtful; see the notes after them.", "structure": {"cell": {"a": 8.222, "c": 6.491}, "sites": [["Sr", "8h", 0.2765, 0.2765, 0], ["Ca", "2a", 0, 0, 0], ["Au", "4d", 0, 0.5, 0.25], ["O", "16n", 0, 0.2533, 0.2351]], "relaxed_in": "r²SCAN", "starting_structure": "a calculated one, made by putting other elements into a structure from the Materials Project or the Crystallography Open Database and relaxing it with the learned potential PET-OMat"}, "values": {"electron_mass_mₑ": 0.62, "electron_masses_by_direction_mₑ": {"in the ab plane": 0.44, "along c": 3.2}, "electron_density_of_states_mass_mₑ": 0.83, "effective_density_of_conduction_states_at_300_K_per_cm3": 1.9e+19, "conduction_bottom_at": "zone-boundary point k = (1, 0, 0)", "distance_to_the_next_conduction_band_eV": 1.17, "hole_mass_mₑ": 1.8, "hole_masses_by_direction_mₑ": {"in the ab plane": 1.4, "along c": 3.4}, "hole_density_of_states_mass_mₑ": 1.8, "effective_density_of_valence_states_at_300_K_per_cm3": 6e+19, "valence_top_at": "zone-boundary point k = (1, 0, 0)", "distance_to_the_next_valence_band_eV": 0.17}, "ground_state": {"method": "r²SCAN", "program": "dft", "energy_above_hull_meV_per_atom": 42, "magnetic_order": "none"}, "notes_on_the_results": {"notes": ["The gap of these bands, 1.59 eV, is well under HSE06's with spin–orbit coupling, 2.84, so their edges may be other states than the real ones, or have other shapes."]}, "run_times": {"this_property": ["r²SCAN single point with band energies, 2 runs (15 atoms, 45 k-points): 20 s (bands at 35 k-points) and 21 s (bands at 36 k-points) on 4 vCPUs (AMD EPYC).", "r²SCAN single point with band energies, 4 runs (15 atoms, 45 k-points): from 11 s (bands at 100 k-points) to 27 s (bands at 320 k-points) on 16 vCPUs (AMD EPYC), summing to 75 s.", "BoltzTraP2, band interpolation and Boltzmann transport (15 atoms, 4 bands, 249 irreducible k-points): 10 s on 4 vCPUs (AMD EPYC).", "Together these used 23 vCPU-minutes."]}}